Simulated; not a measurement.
{"material": "amorphous Fe₆₇Hf₁₃B₁₀Co₁₀", "nominal_atomic_percent": {"B": 10.0, "Co": 10.0, "Fe": 67.0, "Hf": 13.0}, "how_its_cells_were_made": "The learned potential PET-OMat-S 1.0 cooled 4 melts of about 100 atoms (starting temperature 3500 to 4300 K) at 96 to 120 K/ps, with its pressure corrected to DFT's, to 45% of their starting temperature, and then to 300 K in a few ps. VASP, in r²SCAN at one k-point, with collinear spin from a ferromagnetic start, then relaxed each glass's atoms and volume at 0 K. So fast a quench leaves more disorder than a real glass has, and the composition may really crystallise or unmix.", "cell": "Number 4 of 4. One cell's values scatter about the glass's.", "atoms_in_the_cell": {"B": 10, "Co": 10, "Fe": 67, "Hf": 13}, "structure": {"method": "A learned potential's quench, relaxed in r²SCAN by VASP.", "cubic_cell_side_angstrom": 10.755, "positions_angstrom": {"B": [[5.44, 9.46, 1.73], [9.82, 7.35, 7.27], [6.0, 7.63, 6.38], [0.41, 5.62, 4.58], [0.12, 4.25, 7.37], [9.83, 2.85, 2.13], [3.79, 3.06, 0.05], [8.05, 1.18, 10.7], [9.23, 8.06, 0.46], [2.69, 7.51, 7.03]], "Co": [[8.76, 9.98, 10.14], [3.73, 6.9, 10.48], [9.86, 7.94, 9.18], [2.79, 10.18, 8.2], [9.19, 9.21, 6.42], [0.93, 8.44, 7.0], [9.56, 1.01, 3.17], [0.47, 3.68, 5.44], [2.86, 3.86, 1.99], [2.15, 3.92, 7.64]], "Fe": [[2.45, 4.61, 4.29], [2.02, 7.13, 4.3], [7.17, 8.67, 8.01], [2.9, 0.18, 3.99], [8.91, 5.86, 4.04], [1.92, 2.14, 9.59], [7.67, 0.27, 6.98], [9.09, 3.12, 6.83], [10.52, 7.41, 5.32], [9.04, 4.7, 1.99], [6.37, 6.7, 4.43], [2.63, 6.24, 1.9], [0.62, 2.12, 7.47], [4.38, 5.69, 3.38], [2.6, 8.53, 1.08], [0.52, 6.15, 8.36], [8.67, 8.26, 4.15], [9.92, 1.18, 5.75], [5.58, 5.75, 9.51], [2.2, 8.1, 9.09], [8.19, 10.58, 4.56], [7.21, 2.17, 5.34], [9.79, 5.86, 0.04], [2.19, 10.5, 10.43], [4.95, 2.33, 1.59], [5.78, 1.76, 7.62], [4.58, 7.97, 7.82], [6.87, 3.68, 7.78], [7.29, 5.27, 0.46], [6.27, 0.42, 0.82], [4.32, 1.11, 9.88], [8.69, 1.87, 8.81], [5.08, 10.28, 7.66], [3.86, 10.7, 1.62], [6.81, 0.19, 9.27], [7.49, 4.66, 5.67], [3.25, 9.26, 5.94], [3.52, 5.86, 7.96], [10.68, 3.68, 9.29], [2.45, 2.43, 5.6], [9.78, 5.43, 6.17], [9.27, 9.67, 2.12], [4.72, 4.85, 0.83], [0.46, 4.68, 2.85], [8.94, 3.27, 0.11], [0.23, 9.21, 0.2], [7.26, 9.0, 0.88], [1.03, 7.03, 0.08], [1.33, 10.31, 2.1], [1.7, 0.32, 6.25], [5.53, 7.04, 1.56], [6.05, 5.89, 7.24], [4.14, 6.82, 5.65], [3.35, 1.69, 7.66], [3.92, 2.53, 3.7], [7.53, 7.35, 10.07], [6.09, 9.41, 5.52], [7.86, 2.03, 1.91], [9.16, 3.32, 4.16], [0.62, 3.54, 0.86], [4.51, 0.91, 5.66], [8.0, 7.09, 6.19], [6.77, 8.95, 3.16], [2.49, 1.73, 1.1], [1.67, 5.76, 6.29], [4.35, 3.65, 8.76], [8.04, 6.99, 1.99]], "Hf": [[5.83, 0.61, 3.41], [10.64, 10.42, 8.3], [4.72, 3.97, 5.92], [10.73, 7.31, 2.46], [10.47, 1.09, 0.48], [6.39, 2.93, 10.27], [4.88, 9.1, 10.18], [4.12, 8.52, 3.49], [8.52, 5.41, 8.51], [2.27, 4.88, 10.12], [0.31, 9.77, 4.49], [6.57, 4.21, 2.99], [1.06, 2.09, 3.37]]}}, "density": {"method": "The volume that VASP's r²SCAN gave after the learned potential's quench.", "known_error": "Against 31 measured amorphous metals it was 3% high on average, and its root-mean-square error in a change was 9%.", "g_per_cm3": 9.02}}